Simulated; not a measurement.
{"material": "amorphous As₃₀Se₇₀", "family": "selector and phase-change alloys", "design": {"base": "Se", "second": "As", "second_percent": 30, "third": null, "third_percent": 0, "fourth": null, "fourth_percent": 0}, "nominal_atomic_percent": {"As": 30.0, "Se": 70.0}, "method": "One cell of this glass, which learned potentials quenched from the melt and DFT then relaxed. One cell's values scatter about the glass's. The melts were cooled under a load, which was chosen to bring six trial glasses near their measured densities. So fast a quench leaves more disorder than a real glass has, and the composition may really crystallise or unmix. VASP then calculated the cells in r²SCAN+rVV10 at one k-point, without spin. A cell counts as relaxed if no force is over 0.15 eV/Å. A learned potential proposes how the ions follow a strain or a field, and directions in which it slides are pinned. That can leave one cell's modulus a fifth too high. The moduli are Voigt's averages, an upper bound. Neighbours are counted within 0.4 Å of the sum of their covalent radii but not across four-membered rings, and their means are over the atoms. The mean bond length averages each kind of bond's median. The formation energy is from the elements' crystals and molecules, whose runs had their own cutoff and k-meshes, with no correction. The electrons' responses are plain r²SCAN's. The spectrum is of independent electrons on a finer mesh, with the empty bands raised by HSE06's shift. Tauc's line is fitted where α is 100,000 to 400,000 per cm. The index is at 1550 nm, from that spectrum alone. The index leaves out the defects' absorption, below the Tauc gap or under 0.25 eV in r²SCAN. A nearly gapless cell's index can be a fifth from the others'.", "check_against_measurements": {"summary": "Against measurements on chalcogenide films and glasses, this method's mean error, and its root-mean-square error in a change, were: density 3% low and 4% (32 cases, and 1 with no value); Young's modulus 14% low and 20% (32 cases); index 7% high and 11% (18 cases); dielectric constant κ 4% high and 24% (8 cases, and 2 with no value); Tauc gap 22% low and 29% (27 cases). Over amorphous materials of all sorts, they were 1% high and 2% for 50 bond lengths, and 1% high and 13% for 53 coordination numbers. Between like materials the Tauc gap did no better than predicting no change. There were too few cases to judge dielectric constant κ. No formation energy or thermal conductivity was compared.", "properties": {"density": {"bar": "met", "least_change_taken_as_resolved": "10%"}, "Young's modulus": {"bar": "missed, with an error in a change of 20%, against a bar of 13% and 44% for predicting no change", "least_change_taken_as_resolved": "22%"}, "refractive index": {"bar": "missed, with an error in a change of 11%, against a bar of 3.5% and 22% for predicting no change", "least_change_taken_as_resolved": "13%"}, "mean bond length": {"bar": "missed, with an error in a change of 2.7% among films, against a bar of 2% and 22% for predicting no change", "least_change_taken_as_resolved": "4%"}, "mean coordination number": {"bar": "missed, with an error in a change of 13% (15% among films), against a bar of 10% and 69% for predicting no change", "least_change_taken_as_resolved": "17%"}}, "failed": {"Tauc gap, between like materials": "an error in a change of 29%, against a bar of 9% and 24% for predicting no change"}}, "atoms_in_the_cell": {"As": 30, "Se": 70}, "density_g_per_cm3": 4.334, "youngs_modulus_gpa": 14.072, "mean_coordination": 2.3, "mean_bond_length_angstrom": 2.414, "formation_energy_ev_per_atom": -0.002, "static_dielectric_constant": 9.433, "refractive_index": 2.809, "tauc_gap_ev": 1.447, "bulk_modulus_gpa": 13.513, "shear_modulus_gpa": 5.305, "electronic_dielectric_constant": 7.608, "hse06_gap_between_levels_at_gamma_ev": 1.335, "failures": [], "structure_from_the_learned_potential": {"cubic_cell_side_angstrom": 14.305, "positions_angstrom": {"As": [[9.269, 10.226, 9.954], [12.872, 6.873, 2.893], [6.61, 8.798, 2.855], [1.645, 7.228, 4.94], [2.486, 4.829, 13.014], [13.231, 10.992, 12.893], [7.074, 13.556, 10.753], [4.71, 5.392, 6.063], [8.682, 8.464, 6.822], [0.178, 7.593, 11.947], [9.561, 14.201, 4.147], [5.242, 10.838, 7.879], [7.001, 10.521, 14.244], [5.031, 14.172, 0.409], [10.25, 4.827, 2.38], [12.491, 2.163, 10.658], [6.816, 6.335, 8.731], [14.029, 1.664, 1.54], [0.933, 12.134, 0.973], [8.667, 14.198, 14.165], [11.642, 11.581, 4.181], [0.089, 10.176, 10.055], [11.965, 2.883, 7.753], [8.958, 6.492, 11.582], [2.289, 12.639, 8.503], [2.61, 0.981, 2.656], [5.494, 3.025, 2.6], [2.599, 10.217, 3.747], [7.853, 0.619, 7.428], [11.182, 4.346, 13.003]], "Se": [[10.378, 2.656, 5.918], [6.665, 3.323, 0.543], [10.753, 8.393, 5.56], [13.155, 8.878, 8.506], [1.821, 2.349, 10.081], [2.875, 6.704, 6.971], [9.468, 1.94, 0.965], [11.127, 10.615, 6.293], [7.179, 0.915, 12.621], [10.404, 2.417, 11.739], [7.36, 11.789, 7.959], [9.485, 11.998, 3.128], [13.999, 2.151, 6.775], [4.586, 12.287, 13.201], [5.093, 9.941, 1.332], [3.419, 6.452, 11.503], [0.852, 4.291, 6.68], [0.152, 5.181, 12.362], [3.827, 4.746, 2.367], [10.958, 1.026, 2.51], [3.827, 12.493, 6.686], [11.608, 13.745, 5.322], [5.408, 9.279, 6.031], [0.296, 5.413, 1.918], [9.88, 11.687, 12.911], [6.585, 8.806, 12.57], [8.494, 9.222, 1.415], [8.616, 2.927, 7.437], [1.129, 0.307, 10.928], [10.354, 9.519, 11.977], [1.253, 11.609, 12.92], [13.929, 6.721, 9.065], [7.246, 3.841, 4.086], [1.308, 9.887, 1.738], [6.277, 0.654, 5.526], [0.261, 12.483, 7.208], [13.465, 5.863, 6.871], [1.04, 9.488, 5.488], [4.207, 1.335, 6.408], [8.093, 6.144, 6.643], [6.419, 1.077, 9.271], [5.254, 4.548, 8.226], [4.613, 13.356, 11.115], [12.808, 12.073, 0.708], [13.473, 0.653, 12.23], [13.354, 8.678, 13.775], [8.129, 5.763, 3.037], [7.02, 10.391, 4.643], [11.66, 5.358, 4.304], [2.353, 10.343, 9.329], [7.055, 13.515, 1.547], [13.311, 12.159, 9.164], [11.305, 5.942, 11.194], [6.905, 10.116, 10.648], [3.423, 7.956, 3.438], [3.595, 3.305, 5.296], [7.803, 4.811, 10.289], [3.435, 3.059, 11.625], [10.128, 13.115, 11.109], [8.95, 5.049, 13.567], [2.41, 8.251, 12.611], [4.794, 6.386, 0.967], [5.467, 4.935, 13.553], [1.875, 1.433, 0.398], [11.628, 0.753, 8.87], [9.658, 8.037, 9.035], [0.196, 3.42, 3.14], [11.102, 6.751, 1.235], [3.843, 13.242, 2.355], [0.386, 0.174, 3.329]]}}, "structure_relaxed_by_dft": {"cubic_cell_side_angstrom": 14.389, "positions_angstrom": {"As": [[8.417, 10.415, 10.024], [12.714, 7.149, 2.668], [6.363, 8.876, 2.849], [1.794, 7.192, 4.879], [2.492, 4.799, 13.051], [13.414, 10.894, 12.834], [7.157, 13.661, 10.982], [4.87, 5.311, 6.068], [8.884, 8.477, 6.803], [0.269, 7.525, 11.929], [9.823, 0.29, 4.261], [5.359, 10.434, 8.032], [7.084, 10.755, 0.123], [4.908, 14.37, 0.341], [10.143, 4.947, 2.239], [12.667, 2.11, 10.787], [6.997, 6.415, 8.693], [14.055, 2.172, 1.305], [0.638, 12.496, 0.938], [8.632, 14.192, 0.126], [11.507, 11.808, 4.142], [0.209, 9.98, 10.158], [12.395, 2.908, 7.732], [9.273, 6.396, 11.7], [2.496, 12.296, 8.745], [2.465, 1.203, 2.509], [5.49, 3.088, 2.77], [2.315, 10.487, 4.022], [8.17, 0.629, 7.578], [11.251, 4.047, 13.234]], "Se": [[10.611, 2.825, 6.079], [6.657, 3.294, 0.694], [11.037, 8.504, 5.676], [13.092, 8.997, 8.56], [2.025, 2.321, 10.096], [3.088, 6.735, 6.922], [9.39, 1.902, 1.148], [11.222, 10.797, 6.272], [7.311, 0.898, 12.815], [10.639, 2.001, 12.037], [7.494, 11.524, 8.057], [9.245, 12.454, 3.467], [14.137, 2.446, 6.183], [4.549, 12.436, 13.272], [5.033, 10.178, 1.246], [3.55, 6.552, 11.737], [1.006, 4.401, 6.804], [0.263, 5.058, 12.113], [3.842, 4.864, 2.452], [11.192, 1.041, 2.386], [4.207, 12.298, 7.046], [11.758, 13.867, 5.446], [5.471, 8.98, 6.126], [0.272, 5.913, 1.736], [10.254, 12.04, 12.326], [7.134, 8.807, 12.943], [8.404, 9.412, 1.631], [8.885, 2.922, 7.672], [1.32, 0.236, 10.853], [9.789, 9.812, 12.641], [1.321, 11.43, 13.197], [13.097, 6.681, 8.709], [7.327, 3.944, 4.164], [0.399, 10.708, 2.564], [6.528, 0.631, 5.732], [0.565, 12.399, 7.325], [13.809, 6.105, 6.493], [0.915, 9.305, 5.627], [4.5, 1.364, 6.699], [8.531, 6.099, 6.808], [6.636, 1.02, 9.392], [5.472, 4.573, 8.246], [4.741, 13.467, 11.18], [12.672, 12.06, 0.451], [13.767, 0.528, 12.195], [13.265, 8.556, 13.642], [8.084, 5.887, 3.096], [6.842, 10.336, 4.705], [11.681, 5.499, 4.061], [2.451, 9.914, 9.317], [6.813, 13.699, 1.67], [13.747, 12.13, 9.309], [11.516, 5.523, 11.322], [6.108, 9.472, 11.005], [3.201, 8.362, 3.239], [3.692, 3.176, 5.484], [7.816, 4.973, 10.441], [3.57, 3.073, 11.689], [10.345, 12.166, 10.007], [8.985, 4.843, 13.558], [2.361, 8.15, 12.969], [4.925, 6.377, 1.02], [5.483, 4.876, 13.717], [1.813, 1.683, 0.226], [12.029, 0.814, 8.85], [9.562, 8.485, 9.158], [0.286, 3.902, 2.906], [11.005, 6.779, 0.957], [3.564, 13.454, 2.198], [0.144, 0.559, 3.06]]}}, "run_times": ["melt and quench on a learned NEP in LAMMPS, and an anneal on PET-MAD-S 1.6, 6 runs (100 atoms): 1,373 to 1,477 s each on 4 vCPUs (AMD EPYC).", "r²SCAN+rVV10 relaxation in VASP, 6 runs (100 atoms): 608 to 2,382 s each on 16 vCPUs (AMD EPYC).", "r²SCAN response to a field in VASP, 2 runs (100 atoms): 1,577 to 2,388 s each on 16 vCPUs (AMD EPYC).", "r²SCAN+rVV10 force constants in VASP, 2 runs (100 atoms): 773 to 836 s each on 16 vCPUs (AMD EPYC).", "r²SCAN+rVV10 elastic constants in VASP, 6 runs (100 atoms): 658 to 1,492 s each on 16 vCPUs (AMD EPYC, Intel Xeon).", "HSE06 levels in VASP, 4 runs (100 atoms): 174 to 1,268 s each on 16 vCPUs (AMD EPYC, Intel Xeon).", "r²SCAN optical spectrum in VASP, 4 runs (100 atoms): 371 to 799 s each on 16 vCPUs (AMD EPYC, Intel Xeon).", "r²SCAN response to a field in VASP, with no result, 2 runs: 97 to 109 s each on 16 vCPUs (Intel Xeon)."]}